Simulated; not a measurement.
{"formula": "Cu2Al2Te3S", "space_group": "C2", "property": "point defect", "of": {"defect": "interstitial H"}, "method": {"name": "r²SCAN+rVV10 supercell at one k-point, searched from several starting structures in PBEsol, corrected for its size, and set against HSE06's band edges", "program": "VASP 6.6.1, with our DFT code for the band edges and the permittivity, and pydefect 0.10.1 for the correction", "known_error": "Hydrogen's levels were 0.07 eV from measured ones on average in eight semiconductors; formation energies were 0.5 eV off for Schottky and Frenkel pairs, nearly all in halides, and a like calculation of neutral oxygen vacancies was 0.8 eV off."}, "notes": ["Charges from +1 to −1 were calculated, in a supercell of 48 atoms whose images lie 10.9 Å apart. There, at one mean-value k-point, away from Γ, VASP relaxed twelve defect structures with PBEsol, and then, with r²SCAN+rVV10, the best at each charge that the defect held. A relaxation stops, often at its first step in the second functional, once it is predicted to gain under 4 meV more in the first or 8 meV in the second, and that gain is counted. One that runs out of steps may have up to 50 meV left. The size correction (after Kumagai and Oba) uses a static permittivity of 9.6 to 10.1 by axis.", "H₂ is taken as no richer than at 1000 K and 1 bar, and all else is at 0 K. Steam and hydrogen's other gaseous compounds are counted only as solids at 0 K, so in a crystal that hydrogen reduces easily the true formation energy is higher.", "Only its likeliest places were calculated, so a lower one may have been missed. Only the nearest neighbours are listed, so longer bonds may be left out.", "The remaining notes are on the crystal's structure and ground state.", "r²SCAN+rVV10 puts Cu's and Ag's filled d levels too high, so such a compound's gap is typically 0.6 to 1.1 eV too narrow, and can close."], "structure": {"cell": {"a": 12.879, "b": 5.823, "c": 5.836, "beta": 116.21}, "sites": [["Cu", "4c", 0.1137, 0, 0.8369], ["Al", "4c", 0.1178, 0.4522, 0.387], ["Te", "2a", 0, 0.7277, 0], ["Te", "4c", 0.2496, 0.7212, 0.7611], ["S", "2b", 0, 0.229, 0.5]], "relaxed_in": "r²SCAN+rVV10", "starting_structure": "a calculated one from the Open Quantum Materials Database"}, "values": {"host_band_gap_eV": 2.06, "stable_charges": [1, -1], "transition_levels": [{"charges": "+1/-1", "above_valence_band_eV": 0.56, "below_conduction_band_eV": 1.5}], "formation_energy_with_fermi_level_at_valence_band_top_eV": {"+1": 1.19, "0": 2.02, "-1": 2.3}, "formation_energy_with_fermi_level_in_mid_gap_eV": 1.27, "growth_for_these_energies": {"favours_the_defect": "most", "chemical_potentials_from_elements_at_0_K_eV": {"H": -0.71}, "in_equilibrium_with": ["H₂ gas at 1000 K and 1 bar"]}, "capture_of_a_carrier": {"charge_before": 1, "captures": "electron", "zero_phonon_line_eV": 1.22, "relaxation_energy_eV": 1.17, "mean_phonon_energy_meV": null, "huang_rhys_factor": null, "classical_barrier_to_nonradiative_capture_eV": null, "emission_peak_if_radiative_eV": null, "emission_width_at_300_K_eV": null}}, "ground_state": {"method": "r²SCAN+rVV10", "program": "our DFT code", "energy_above_hull_meV_per_atom": 33, "magnetic_order": "none"}, "notes_on_the_results": {"notes": ["Aligned by the mean electrostatic potential, HSE06's valence-band top lies 0.55 eV below r²SCAN+rVV10's, and its conduction-band bottom 0.09 eV above r²SCAN+rVV10's, whose gap is 1.42 eV with the supercell's settings. These values leave out spin–orbit coupling, which narrows the ground state's gap by 0.07 eV. Unless it is said below, a deep level stays put while those edges move, so its depth changes by that edge's shift.", "The level (+1/−1) takes more than one electron at once (negative U), and there the charge 0 lies 0.28 eV higher.", "At a charge of +1, it has 1 Cu at 1.71 Å and 1 Te at 1.77 Å. At a charge of −1, it has 2 Al at 1.74 Å.", "At a charge of +1 the defect can capture an electron from the conduction-band bottom, which frees 1.22 eV. The atoms then rearrange, by 9.4 amu^½ Å in mass-weighted distance, and give 1.17 eV to phonons, so the emission peaks at 0.06 eV. Of that relaxation, 0.04 eV is the correction for the cell's size, mostly for the ions' polarisation beyond it. The motion and its forces are only those within the cell. An atom moves by 1.5 Å or more, so that distance is too long if a like site lies nearer. By the forces that set off that motion, the phonons' mean energy is 63 meV, and so the Huang–Rhys factor is 19. That makes the band 0.64 eV wide at half its height in the cold, and 0.70 eV at 300 K. The two states' parabolas cross 0.00 eV up, which is the classical barrier to capture without light. Any error in HSE06's gap passes into these energies. This capture is at the level (+1/0), 0.83 eV above the valence-band top and 1.22 eV below the conduction-band bottom. That isn't among the levels above, since the state at a charge of 0 misses being stable by 0.28 eV where it comes nearest. In that state, with one unpaired electron and 31% of the atoms' spin on one Cu, it has 1 Cu at 1.73 Å and 1 Al at 1.89 Å. One pair of parabolas doesn't describe so long a move, so the phonons' energy, the Huang–Rhys factor and the barrier can't be trusted. By these energies so much of what the capture frees goes to phonons that it would hardly give light, so its peak and width are only for information. In our tests in GaN, this method's emission peaks were 0.15 to 0.9 eV too low.", "In r²SCAN+rVV10 the lowest state at a charge of −1 came from the proton's own structure, and lies 0.21 eV below the best from the other starting structures."]}, "run_times": {"this_property": ["Our DFT code, r²SCAN single point, 2 runs (8 atoms): 8 s (48 k-points) and 55 s (200 k-points) on 4 vCPUs.", "Our DFT code, r²SCAN single point with band energies, 3 runs (8 atoms): from 7 s (48 k-points, bands at 20 k-points) to 31 s (48 k-points, bands at 106 k-points) on 4 vCPUs, summing to 51 s.", "Our DFT code, HSE06 single point with band energies (8 atoms, 75 k-points, bands at 3 k-points): 91 s on 16 vCPUs (AMD EPYC).", "Our DFT code, r²SCAN DFPT Γ-point phonons, permittivity and Born charges with their ground state (8 atoms, 128 k-points, further k-points of its own for the field's response): 1.9 min on 16 vCPUs (AMD EPYC).", "pydefect, finite-size charge corrections, 14 runs: 2 to 4 s each on 4 vCPUs (AMD EPYC), summing to 39 s.", "Its runs, timed or not, include those on the perfect crystal, and any on an element, but not those behind its hull of competing phases."]}}